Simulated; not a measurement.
{"formula": "Y6Ni2Te", "space_group": "Immm", "property": "Bader charges", "method": {"name": "r²SCAN, with Bader's analysis of the density", "program": "our DFT code", "known_error": "In our tests on over 100 crystals, our DFT code's and VASP's mean charges of an element differed by 0.01 e in the median, and by about 0.3 e at most, in perchlorates, where our DFT code's match a calculation with all the electrons."}, "notes": ["Sites are numbered by element in the order of the structure's list, and are given only where an element's atoms differ by 0.05 e or more.", "A Bader charge is not an oxidation state: in a salt it's usually smaller, and in an alloy it also counts how the atoms share the space.", "Our own script averages the atoms' charges, and gives any maximum of the density on a bond between two like atoms of a non-metal or metalloid to those atoms.", "Electrons between the atoms, as in an electride, count as an atom's unless the density has a maximum there.", "The values leave out spin–orbit coupling."], "structure": {"cell": {"a": 9.303, "b": 9.902, "c": 10.25}, "sites": [["Y", "8l", 0, 0.291, 0.217], ["Y", "8m", 0.1886, 0, 0.1732], ["Y", "8n", 0.3018, 0.3218, 0], ["Ni", "4g", 0, 0.1359, 0], ["Ni", "4i", 0, 0, 0.3746], ["Te", "2b", 0, 0.5, 0.5], ["Te", "2d", 0.5, 0, 0.5]], "relaxed_in": "r²SCAN", "starting_structure": "a calculated one from the Alexandria database"}, "values": {"mean_charges_e": {"Y": 1.05, "Ni": -2.24, "Te": -1.86}, "charges_of_unlike_sites_e": {"Y1": 0.74, "Y2": 1.2, "Y3": 1.23, "Ni1": -2.13, "Ni2": -2.35, "Te1": -1.79, "Te2": -1.92}, "mean_basin_volumes_Å3": {"Y": 22.6, "Ni": 28.4, "Te": 43.3}}, "ground_state": {"method": "r²SCAN", "program": "our DFT code", "energy_above_hull_meV_per_atom": 99, "magnetic_order": "none"}, "run_times": {"this_property": ["Our DFT code, r²SCAN single point with Bader charges (18 atoms, 192 k-points): 26 s on 16 vCPUs (Intel Xeon)."]}}